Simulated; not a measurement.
{"property": "adsorption energy", "adsorbate": "AcOH", "adsorbate_name": "acetic acid", "adsorbate_formula": "C2H4O2", "surface": "a free monolayer of WS₂", "series": ["Adsorption of AcOH on layered materials, changing the material"], "definition": "The energy of the slab with one adsorbate, less those of the relaxed clean slab and the free adsorbate, so that a negative one means binding. It has no zero-point, thermal or spin–orbit term.", "method": "Plane-wave PAW DFT, with a dipole correction and Gaussian smearing of 0.01 eV, extrapolated to none. r²SCAN+rVV10 relaxed the slabs at a cutoff of 570 eV with a shifted 2×2 mesh. rev-vdW-DF2, RPBE-D3, HSE06-D3 and ωB97M-V are self-consistent single points on those structures, at 510 eV (570 for ωB97M-V). D3 is the dftd3 library's, with zero damping for RPBE and Becke–Johnson damping for HSE06. The free adsorbate is in a box, at Γ. The DFT code's cutoffs are the middle of a smooth edge, and its single points have its search for lower electronic states. The slab's runs have no spin, and that with the adsorbate was tested for a magnetic state.", "slab": "The sheet has the bulk crystal's lattice, and one atom is held so that it can't drift. Its cell has 32 S and 16 W, and one adsorbate on one side, which is 0.72 per nm².", "search": "The learned potential PET-MAD with D3 and another learned potential proposed poses from 240 starts and 48 further moves. DFT took a few steps in 10 trials, and went on to relax 4. The search was for the whole molecule, and didn't look for its reactions, whose products may lie much lower. Starts were put in contact, so a barrier may lie between the gas and a structure here.", "known_errors": "Against 9 measured energies of hydrocarbons, N₂ and CO on graphite or graphene, r²SCAN+rVV10 passed our check. It missed them by 0.01 eV on average (3% of their mean), and changes between like cases by 0.02 eV (7%). The other methods' errors in the energies were 6% in rev-vdW-DF2 and 6% in RPBE-D3. No other layered crystal was checked, so this case counts as unchecked. In 76 adsorptions of molecules on silicon and, less often, its oxide and nitride, mostly weak ones, the mean differences from our values corrected to CCSD(T) were 8% (0.05 eV) for r²SCAN+rVV10, 10% for rev-vdW-DF2, 12% for ωB97M-V, 15% for RPBE-D3 and 17% for HSE06-D3. In 70 random cases, two searches that were at least as thorough as this one differed by over 0.05 eV in five (by up to 1.2 eV, or about 50%), and in a sixth only one of them found a minimum with the molecule whole. So a lower structure is missed in a few per cent or more. In 25 cases, 1.3 to 2 times the area moved the energy by 0.02 eV on average (1%), and 0.19 at most. In 27 cases on nine crystalline faces, a slab half as thick again moved it by 0.01 eV on average (1%) and 0.08 at most, but on rutile TiO₂(110) the thickness moved it by up to 0.3 eV (12%).", "adsorption_energy_eV": {"r²SCAN+rVV10": -0.31, "rev-vdW-DF2": -0.28, "RPBE-D3": -0.31, "HSE06-D3": -0.4, "ωB97M-V": -0.36}, "agreement": "The 5 functionals agree on the sign. They span 0.12 eV, or 39% of r²SCAN+rVV10's value.", "in_r²SCAN+rVV10": {"geometry": {"about": "A bond here is a distance within 0.4 Å of the sum of two covalent radii, or 0.3 Å with H.", "binding": "No atom of it is within bonding distance of the surface, and it has no ordinary hydrogen bond.", "pair_that_comes_nearest_to_a_bond_ang": {"adsorbate H to surface S": 3.0}, "height_of_its_lowest_O_over_the_outermost_S_ang": 2.89, "its_most_changed_bonds_free_and_adsorbed_ang": {"C–O": [[1.203, 1.206], [1.356, 1.354]], "C–H": [[1.091, 1.092], [1.085, 1.086], [1.09, 1.091]], "O–H": [[0.968, 0.969]]}, "largest_move_in_the_slab_but_for_H_ang": {"S": 0.01}, "shortest_distance_to_its_periodic_images_ang": 8.74}, "parts_of_the_energy_eV": {"straining_the_slab": 0.0, "straining_the_adsorbate": 0.0, "joining_the_two_in_those_shapes": -0.31}, "rVV10's_term_within_the_whole_eV": -0.21, "bader_charges_e": {"net_on_the_adsorbate's_atoms": -0.01}, "dipole_of_the_free_adsorbate_debye": 1.77, "shift_of_the_vacuum_level_on_adsorption_eV": -0.11, "structure": {"about": "In Å, from the slab's nearest atom, with z along the outward normal.", "cell_ang": [[12.682, 0.0, 0.0], [-6.341, 10.983, 0.0], [0.0, 0.0, 24.0]], "adsorbate": ["C 2.52 -1.92 3.40", "C 1.23 -1.22 3.12", "O 0.17 -1.74 2.90", "O 1.39 0.13 3.13", "H 3.26 -1.63 2.65", "H 2.37 -2.99 3.38", "H 2.91 -1.60 4.37", "H 0.52 0.50 2.91"], "nearest_atoms_of_the_slab": ["S 0.00 0.00 0.00", "S 3.17 0.00 0.00", "S 4.76 -2.75 0.01", "S 1.59 -2.75 0.00", "S -1.58 -2.75 0.01", "S 1.59 2.74 0.01", "W 3.17 -1.83 -1.56", "S -1.58 2.74 0.01", "S 3.17 -5.49 0.01", "S 6.34 0.00 0.01"]}}, "orbital_levels_from_the_vacuum_eV": {"about": "A thin slab's edges differ from a thick crystal's, and may be those of either face. An empty level within 1.2 eV of the vacuum is left out.", "r²SCAN+rVV10": {"clean_slab_over_the_whole_zone": {"highest_filled": -5.95, "lowest_empty": -3.98}, "free_adsorbate": {"highest_filled": -6.82}, "clean_slab_on_the_mesh": {"highest_filled": -6.01, "lowest_empty": -3.9}, "with_the_adsorbate_on_the_mesh": {"highest_filled": -5.89, "lowest_empty": -3.79, "shares_of_those_on_the_adsorbate": [0.01, 0.0]}}, "HSE06": {"clean_slab_over_the_whole_zone": {"highest_filled": -6.12, "lowest_empty": -3.79}, "free_adsorbate": {"highest_filled": -7.8}, "clean_slab_on_the_mesh": {"highest_filled": -6.19, "lowest_empty": -3.69}, "with_the_adsorbate_on_the_mesh": {"highest_filled": -6.08, "lowest_empty": -3.59, "shares_of_those_on_the_adsorbate": [0.0, 0.0]}}}, "runs_below": "They are those on the slab with its adsorbate, and any that ran out of memory. The references' had like inputs, and are left out with their warnings. The first steps were stopped after six on purpose, which the DFT code can call a failure.", "run_times": ["relaxations with a learned potential, and not DFT (56 atoms): 25 s on one shared H100.", "search for poses with the learned potential PET-MAD-S 1.6.0 and D3 (56 atoms): 442 s on 16 vCPUs (Intel Xeon).", "r²SCAN+rVV10 first steps from several poses in the DFT code, 3 runs (56 atoms): 287 to 641 s each on 8 vCPUs (AMD EPYC).", "r²SCAN+rVV10 relaxation, 4 runs (56 atoms): 52 to 111 s each on 8 vCPUs (AMD EPYC, Intel Xeon).", "r²SCAN+rVV10 single point, 2 runs (56 atoms): 329 to 397 s each on 8 vCPUs (AMD EPYC).", "rev-vdW-DF2 and RPBE single points (56 atoms): 71 s on 8 vCPUs (AMD EPYC).", "HSE06 single point (56 atoms): 21 s on one H200.", "ωB97M-V single point (56 atoms): 44 s on one H200."]}